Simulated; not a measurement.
{"formula": "LuSc2Pd4Si4", "space_group": "Immm", "property": "relaxed structure and formation energy", "method": {"name": "r²SCAN", "program": "dft", "known_error": "On alloys and other crystals with few anions or none in our tests, it missed measured formation enthalpies by 0.05 eV per atom and volumes by 1.5% on average. Its competing phases and elements may have used any of our builds. Put on one zero, their energies agreed within 0.13 meV per atom in nine of ten, but about one magnetic run in fifty ended in another state."}, "notes": ["A learned potential took the relaxation's first steps, and DFT finished it. No distortion of lower symmetry was looked for, except any that an order of spins or orbitals brings, so the crystal may be unstable against one.", "The hull is built from a list of measured and predicted phases of these elements, in the same method. Most of those were relaxed by a learned potential and then loosely by DFT, which in a few left the potential's cell as it was.", "In our tests the cohesive energies of 22 transition metals missed by 0.4 eV per atom on average, and a compound carries its elements' errors in proportion.", "The states at the Fermi level are averaged over about 0.1 eV.", "A label such as Si1 counts that element's sites, in the structure's order.", "Our list of phases has no other structure of this formula, so none was compared."], "structure": {"cell": {"a": 3.97, "b": 6.895, "c": 13.16}, "sites": [["Lu", "2a", 0, 0, 0], ["Sc", "4j", 0.5, 0, 0.3782], ["Pd", "8l", 0, 0.299, 0.3265], ["Si", "4h", 0, 0.1775, 0.5], ["Si", "4i", 0, 0, 0.2235]], "relaxed_in": "r²SCAN", "before_relaxation": {"source": "a guess, made by putting other elements into another crystal's structure, and relaxing or resizing it with learned potentials", "space_group": "Immm", "cell": {"a": 3.972, "b": 6.906, "c": 13.156}, "sites": [["Lu", "2a", 0, 0, 0], ["Sc", "4j", 0.5, 0, 0.3774], ["Pd", "8l", 0, 0.2991, 0.3275], ["Si", "4h", 0, 0.1751, 0.5], ["Si", "4i", 0, 0, 0.2239]]}}, "values": {"formation_energy_eV_per_atom": -0.979, "energy_above_hull_meV_per_atom": 0, "cohesive_energy_eV_per_atom": 5.29, "band_gap_eV": 0.0, "states_at_fermi_level_per_eV_per_atom": 0.46, "unenhanced_sommerfeld_coefficient_mJ_per_K2_per_mol_of_atoms": 1.09, "density_g_per_cm3": 7.4, "volume_Å3_per_atom": 16.37, "magnetic_order": "none", "dimensions_of_bonding": 3, "is_polar": false, "nearest_neighbours_Å": {"Pd–Si": 2.43, "Sc–Si": 2.83, "Lu–Si": 2.94}, "neighbours": {"Lu": "6 Si (2 at 2.94 and 4 at 2.98 Å) and 8 Pd at 3.33 Å", "Sc": "6 Si (4 at 2.83 and 2 at 2.84 Å), 6 Pd (4 at 2.94 and 2 at 3.03 Å) and 1 Sc at 3.21 Å", "Pd": "4 Si (1 at 2.43, 1 at 2.47 and 2 at 2.51 Å), 3 Pd (1 at 2.77 and 2 at 2.91 Å), 3 Sc (2 at 2.94 and 1 at 3.03 Å) and 2 Lu at 3.33 Å", "Si1": "2 Pd at 2.43 Å, 1 Si at 2.45 Å, 4 Sc at 2.83 Å and 2 Lu at 2.98 Å", "Si2": "6 Pd (2 at 2.47 and 4 at 2.51 Å), 2 Sc at 2.84 Å and 1 Lu at 2.94 Å"}, "shortest_distances_of_other_pairs_Å": {"Lu–Sc": 3.8, "Lu–Lu": 3.97}, "lowest_mixture_of_other_formulas": [{"formula": "Sc5Pd4Si6", "space_group": "Immm", "share_of_atoms": 0.436, "formation_energy_eV_per_atom": -0.992}, {"formula": "LuPd2Si2", "space_group": "I4/mmm", "share_of_atoms": 0.236, "formation_energy_eV_per_atom": -0.907, "structure_is_from": "the Materials Project"}, {"formula": "LuPd2Si", "space_group": "Pnma", "share_of_atoms": 0.174, "formation_energy_eV_per_atom": -0.994, "structure_is_from": "the Materials Project"}, {"formula": "Sc5Pd9Si7", "space_group": "P-6", "share_of_atoms": 0.153, "formation_energy_eV_per_atom": -0.944, "structure_is_by_analogy": true}], "energy_above_that_mixture_meV_per_atom": -14}, "notes_on_the_results": {"notes": ["The formation energy is relative to hcp Lu (ferromagnetic in r²SCAN, unlike the real metal; the moments lower that metal by about 25 meV per Lu atom), hcp Sc (ferromagnetic in r²SCAN, unlike the real metal; the moments lower that metal by about 40 meV per Sc atom), fcc Pd (ferromagnetic in r²SCAN, unlike the real metal; the moments lower that metal by about 10 meV per Pd atom) and diamond Si.", "The relaxed crystal is itself among the listed phases, one built by analogy with a form of LuSc₂Ni₄Si₄.", "No lower state came from starting with parallel or opposed spins."]}, "run_times": {"relaxation_and_ground_state": ["The learned potential PET-MAD, first guess at the structure, which DFT may not use (11 atoms): 12 s on 4 vCPUs (Intel Xeon).", "r²SCAN single point, 8 runs (11 atoms): from 5 s (192 k-points, light settings) to 50 s (540 k-points) on 4 vCPUs, summing to 3.3 min.", "r²SCAN single point, 4 runs (22 atoms, spin-polarised, light settings): from 21 s (96 k-points) to 60 s (120 k-points) on 16 vCPUs, summing to 2.5 min.", "r²SCAN relaxation (11 atoms, 240 k-points, 5 steps): 11 s on 16 vCPUs (Intel Xeon).", "r²SCAN single point with band energies (11 atoms, 240 k-points, bands at 210 k-points): 17 s on 16 vCPUs (Intel Xeon).", "Together these used 61 vCPU-minutes."]}}